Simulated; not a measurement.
{"formula": "Ca2MgSe3", "space_group": "Immm", "property": "electronic permittivity and Born charges", "method": {"name": "HSE06 perturbation theory, with the ions held, on the structure from r²SCAN", "program": "dft", "known_error": "In our tests of HSE06 on 19 crystals without moments, the electronic permittivity was typically 2% from the measured one, and at worst 35% too low."}, "notes": ["The indices and the reflectance, at normal incidence, hold well below the gap and above the vibrations, and the polarisability is by Clausius and Mossotti's relation. A single permittivity is a mean over directions, and the single index and the reflectance follow from the mean electronic permittivity. The principal indices are listed lowest first, and the birefringence is their spread.", "Tensors have x along a and y in the plane of a and b, and a Born tensor is that of the atom at its site's listed position, with a row for each direction of the field. An element's sites are numbered in the structure's order.", "The structure's stability wasn't tested in HSE06.", "The remaining notes are on the crystal's structure and ground state.", "The gap in r²SCAN is typically 20 to 30% too narrow, by our tests."], "caution": "Some of these results are doubtful; see the notes after them.", "values": {"electronic_permittivity": 5.31, "refractive_index": 2.3, "principal_refractive_indices": [2.301, 2.304, 2.305], "birefringence": 0.004, "reflectance_below_the_gap": 0.156, "electronic_polarisability_Å3_per_formula_unit": 20.5, "electronic_permittivity_tensor": [[5.3, 0, 0], [0, 5.31, 0], [0, 0, 5.31]], "born_charges_e": [{"site": "Ca", "mean": 2.32, "tensor": [[2.29, 0, 0], [0, 2.28, 0], [0, 0, 2.4]]}, {"site": "Mg", "mean": 2.5, "tensor": [[2.56, 0, 0], [0, 2.57, 0], [0, 0, 2.36]]}, {"site": "Se1", "mean": -2.39, "tensor": [[-2.3, 0, 0], [0, -2.51, 0], [0, 0, -2.36]]}, {"site": "Se2", "mean": -2.38, "tensor": [[-2.42, 0, 0], [0, -2.31, 0], [0, 0, -2.4]]}]}, "structure": {"cell": {"a": 4.074, "b": 5.842, "c": 12.25}, "sites": [["Ca", "4i", 0, 0, 0.3323], ["Mg", "2a", 0, 0, 0], ["Se", "2d", 0.5, 0, 0.5], ["Se", "4j", 0.5, 0, 0.1553]], "relaxed_in": "r²SCAN", "starting_structure": "a calculated one from the Alexandria database"}, "ground_state": {"method": "r²SCAN", "program": "dft", "energy_above_hull_meV_per_atom": 35, "magnetic_order": "none"}, "notes_on_the_results": {"notes": ["Those differ slightly, which adds to the error of any difference between the runs, and can by itself fail a check.", "The field's first k-mesh was too coarse, so HSE06's response is from a finer one."]}, "run_times": {"this_property": ["HSE06 single point (6 atoms, 16 k-points): 7 s on 16 vCPUs (AMD EPYC).", "HSE06 DFPT permittivity and Born charges with their ground state (6 atoms, 16 k-points): 2.9 min on 16 vCPUs (AMD EPYC).", "HSE06 DFPT permittivity and Born charges with their ground state (6 atoms, 72 k-points, further k-points of its own for the field's response): 74 s on 16 vCPUs (AMD EPYC).", "Together these used 68 vCPU-minutes."]}}